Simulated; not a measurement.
{"formula": "Cs6TlAs3", "space_group": "P2_1/m", "property": "relaxed structure and formation energy", "method": {"name": "r²SCAN+rVV10", "program": "dft"}, "notes": ["A learned potential took the relaxation's first steps, and DFT finished it. No distortion of lower symmetry was looked for, except any that an order of spins or orbitals brings, so the crystal may be unstable against one.", "The values with spin–orbit coupling rest on a further run, with no atom moved. All the others leave it out.", "The hull is built from a list of measured and predicted phases of these elements, in the same method. Most of those were relaxed by a learned potential and then loosely by DFT, which in a few left the potential's cell as it was.", "Without spin–orbit coupling, which lowers free atoms of Tl, Pb, Bi and Po, the cohesive energy is too high.", "A label such as Cs1 counts that element's sites, in the structure's order.", "The formation energy is relative to bcc Cs, hcp Tl and grey As.", "Our list of phases has no other structure of this formula, so none was compared.", "Without spin–orbit coupling, a narrow gap in r²SCAN+rVV10 of a compound of Sb, Te, Hg or Tl can be too wide as well as too narrow."], "values": {"formation_energy_eV_per_atom": -0.545, "energy_above_hull_meV_per_atom": 0, "cohesive_energy_eV_per_atom": 2.17, "band_gap_eV": 1.0, "gap_is_direct": true, "least_direct_gap_eV": 1.0, "density_g_per_cm3": 5.17, "volume_Å3_per_atom": 39.42, "magnetic_order": "none", "formation_energy_with_spin_orbit_eV_per_atom": -0.55, "band_gap_with_spin_orbit_eV": 0.98, "least_direct_gap_with_spin_orbit_eV": 0.98, "dimensions_of_bonding": 3, "is_polar": false, "nearest_neighbours_Å": {"Tl–As": 2.64, "Cs–As": 3.54, "Cs–Cs": 3.62}, "neighbours": {"Cs1": "6 Cs at 3.65 to 4.59 Å, 6 As at 3.84 to 4.25 Å and 3 Tl (2 at 4.08 and 1 at 4.42 Å) [distorted CsAs₆ trigonal prism]", "Cs2": "6 Cs (5 at 3.62 to 4.02 and 1 at 4.59 Å), 6 As at 3.81 to 4.26 Å and 3 Tl (2 at 4.13 and 1 at 4.41 Å) [distorted CsAs₆ trigonal prism]", "Cs3": "4 As (1 at 3.54, 2 at 3.64 and 1 at 3.73 Å) and 1 Cs at 3.87 Å [CsAs₄, with angles of 98, 112, 115 and 120°]", "Cs4": "5 As (1 at 3.69, 2 at 3.96 and 2 at 4.03 Å), 7 Cs at 3.76 to 4.24 Å and 2 Tl at 3.82 Å", "Cs5": "5 As at 3.70 to 4.03 Å and 4 Cs (1 at 3.76, 2 at 3.81 and 1 at 3.92 Å) [CsAs₅ trigonal bipyramid]", "Cs6": "4 As (2 at 3.62, 1 at 3.64 and 1 at 3.99 Å) and 6 Cs at 3.83 to 4.09 Å", "Tl": "3 As (1 at 2.64, 1 at 2.67 and 1 at 2.70 Å) and 6 Cs (2 at 3.82, 2 at 4.08 and 2 at 4.13 Å) [TlAs₃ trigonal plane]", "As1, As2 and As3": "1 Tl at 2.64 to 2.70 Å and 10 Cs at 3.54 to 4.26 Å"}, "lowest_mixture_of_other_formulas": [{"formula": "Cs2As", "space_group": "Pnma", "share_of_atoms": 0.6, "formation_energy_eV_per_atom": -0.535, "structure_is_by_analogy": true}, {"formula": "Cs2TlAs", "space_group": "P2_1/m", "share_of_atoms": 0.4, "formation_energy_eV_per_atom": -0.475, "structure_is_by_analogy": true}], "energy_above_that_mixture_meV_per_atom": -33}, "structure": {"cell": {"a": 10.456, "b": 6.303, "c": 12.211, "beta": 101.53}, "sites": [["Cs", "2e", 0.0375, 0.25, 0.0751], ["Cs", "2e", 0.0558, 0.25, 0.454], ["Cs", "2e", 0.3718, 0.25, 0.9851], ["Cs", "2e", 0.3816, 0.25, 0.3261], ["Cs", "2e", 0.4089, 0.25, 0.6378], ["Cs", "2e", 0.7415, 0.25, 0.2161], ["Tl", "2e", 0.829, 0.25, 0.7223], ["As", "2e", 0.0868, 0.25, 0.7722], ["As", "2e", 0.6849, 0.25, 0.883], ["As", "2e", 0.7088, 0.25, 0.5075]], "relaxed_in": "r²SCAN+rVV10", "before_relaxation": {"source": "a guess, made by putting other elements into another crystal's structure, and relaxing or resizing it with learned potentials", "space_group": "P2_1/m", "cell": {"a": 10.65, "b": 6.373, "c": 12.334, "beta": 101.38}, "sites": [["Cs", "2e", 0.0266, 0.25, 0.0753], ["Cs", "2e", 0.0599, 0.25, 0.4576], ["Cs", "2e", 0.3648, 0.25, 0.9811], ["Cs", "2e", 0.3802, 0.25, 0.3223], ["Cs", "2e", 0.4134, 0.25, 0.634], ["Cs", "2e", 0.745, 0.25, 0.2234], ["Tl", "2e", 0.8276, 0.25, 0.723], ["As", "2e", 0.0802, 0.25, 0.7719], ["As", "2e", 0.6811, 0.25, 0.8804], ["As", "2e", 0.7089, 0.25, 0.5089]]}}, "notes_on_the_results": {"notes": ["No moments survive from a start with parallel spins.", "The band gap is direct, at Γ."], "on_the_method": {"known_error": "On compounds with a large volume per atom in our tests, it missed measured formation enthalpies by 0.06 eV per atom and volumes by 1.7% on average. Its competing phases and elements may have used any of our builds. Put on one zero, their energies agreed within 0.13 meV per atom in nine of ten, but about one magnetic run in fifty ended in another state."}}, "run_times": {"relaxation_and_ground_state": ["The learned potential PET-MAD, first guess at the structure, which DFT may not use (20 atoms): 9 s on 4 vCPUs (Intel Xeon).", "r²SCAN+rVV10 single point (20 atoms, 12 k-points, spin-polarised): 13 s on 16 vCPUs (Intel Xeon).", "r²SCAN+rVV10 single point (20 atoms, 8 k-points): 22 s on 4 vCPUs (Intel Xeon).", "r²SCAN+rVV10 relaxation, 2 runs (20 atoms): 26 s (48 k-points, 2 steps) and 32 s (24 k-points, 6 steps) on 16 vCPUs (Intel Xeon).", "r²SCAN+rVV10 single point with band energies, 2 runs (20 atoms, 12 k-points): 10 s (bands at 5 k-points) and 23 s (bands at 47 k-points) on 16 vCPUs (Intel Xeon).", "r²SCAN+rVV10+SOC single point with band energies (20 atoms, 8 k-points, bands at 14 k-points): 32 s on 16 vCPUs (Intel Xeon).", "Together these used 38 vCPU-minutes."]}}